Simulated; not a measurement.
{"film": "amorphous Ga–Zn oxide (Ga:Zn = 1:1)", "defect": "two H in an oxygen vacancy", "method": "Plane-wave PAW DFT in VASP 6.6.1, with the potentials In_d, Ga_d_GW, Zn, O and H, at 450 eV, in a periodic amorphous cell of about 72 metal atoms, made self-consistent at the one k-point (¼, ¼, ¼). Each run begins with a rough one in PBEsol, which in a charged cell gives a BRMIX warning, as it starts from neutral atoms. Every run is a single point at a structure that r²SCAN relaxed in our DFT code, in a cell that a learned potential had quenched. A defect's structure is a minimum from a search about one site. It needn't be the lowest there, nor its charge the stable one. The cell has one defect for about 100 O, and a uniform background cancels any charge. Its O are matched to the perfect film's by the least movement, which also names any vacant site, and a distance from the defect is from the nearest of that site and its H. r²SCAN and LAK are meta-GGAs, and HSE06 is a screened hybrid. A shift is a core electron's binding energy, as XPS sees it, less its element's mean in the perfect cell. An initial-state shift has no hole, and is that of the depth of r²SCAN's 1s level, for the metals too. A shift with the hole comes from the cost in total energy of taking an electron from one atom's O 1s, In 3d, Ga 2p or Zn 2p shell and out of the cell, while the valence electrons relax, without spin, and the atoms and the other core electrons are held. That cost less the 1s level's depth is set against its mean over eight O, or two atoms of that metal, drawn at random from the perfect cell, and the difference is added to the initial-state shift. A defect's cell is aligned with the perfect one on the levels of the half of the atoms that lie furthest from the defect. The atoms described are any hydroxyl's O, the nearest metal to any H on metal and, where electrons are trapped, the nearby metal or pair of metals whose spheres gain most s electrons in r²SCAN. Beside an H, those must also match the metals that hold the electrons in our DFT code. If that leaves no O or no metal, the most changed one is added, which is that within 4 Å whose 1s level the defect moves most, up or down. In, Ga and Zn count as bonded to O within 2.65, 2.35 and 2.5 Å, and to H within 2.45, 2.2 and 2.25, and H to O within 1.3.", "film's_making": "The film is modelled by 8 cubic, periodic and stoichiometric cells of 162 atoms, with no surface and no hydrogen of their own. A learned potential cooled each from a melt, at 10 K/ps from 1,900 to 700 K, at no pressure. r²SCAN relaxed the cells to zero pressure, though a cube keeps a shear stress of about 1 GPa, and aged them: it put a vacancy (neutral, and +2) or a proton at each O, or a hydride beside each metal atom, relaxed, undid that and relaxed again, and kept any form that was over 0.04 eV lower with no O–O or metal–metal bond. A wider search can still find lower ones. A sputtered or ALD film isn't made so, and its structure may differ.", "known_errors": "An initial-state shift can have the wrong sign beside a defect: in our first 450 or so defects, r²SCAN's hole added 0.4 to 1.0 eV at a hydroxyl, and took 0.3 to 1.0 eV from a metal with trapped electrons, 0.2 ± 0.1 from a hydride's metal and 0.1 ± 0.2 from an O beside a vacancy. Beside a charged defect that was alone, with no free carriers, the shifts would be roughly 0.2 eV higher for each positive charge and lower for each negative one, which can be 100% of them, and that isn't added. The few drawn atoms leave the zero of the shifts with a hole unsure by about 0.04 eV, or 8% of a shift of 0.5 eV. In five defects' cells, a cutoff of 600 eV or four k-points moved r²SCAN's shifts by at most 0.01 eV, or 2% of their mean size. Between gases, such shifts were within about 5% of those of PySCF with all electrons, though each metal had only two or three gases. No larger cell was tried, and no second code has repeated a film.", "lab_check": "Against hydroxyls' measured O 1s shifts in eight crystalline hydroxides and oxyhydroxides, r²SCAN's were 14% (0.16 eV) off on average, mostly too small, which passes our bar of 25%. LAK's and HSE06's were 12% off. In amorphous InGaZnO₄, ZnGa₂O₄ and ZnAl₂O₄, seven separations of O 1s from a metal's line, less the same in that metal's own oxide, were 92% (0.23 eV) off in r²SCAN, which misses that bar, though the sources themselves scatter by 0.1 to 0.3 eV. The shifts of metal–metal bonds in GaSe and InSe had the right sign and were 33% too small, but are too few for a test. No shift at a vacancy or a hydride was checked.", "series": "XPS shifts: pairs of H in oxygen vacancies in amorphous Ga–Zn oxide (Ga:Zn = 1:1)", "cell": {"name": "cell 7, site 116", "atoms_with_no_defect": "Ga36 Zn36 O90", "side_Å": 12.69, "film's_density_g/cm³": 5.17}, "charge": "+2", "hydrogen_is": "one H on metal and a hydroxyl", "metals_about_the_vacant_site_in_the_perfect_film": "Ga2Zn", "atoms_within_4_Å_of_the_defect_or_described_below,_by_their_numbers_in_this_cell,_xyz_in_Å": "the vacant site: 0.00 -0.22 -0.18; H 161: 0.00 0.00 0.00; H 162: 1.67 -1.75 -1.58; O 90: 2.07 -2.62 -1.38; Ga 8: 0.79 -0.20 1.50; Ga 9: -1.37 1.06 -0.49; O 102: 1.02 -0.43 -2.96; Ga 24: 3.56 -2.55 -0.12; Zn 60: -0.01 -2.08 -3.46; Ga 5: 1.02 -4.22 -1.42; O 122: -0.49 0.66 2.64; O 97: -1.10 2.55 0.55; O 123: 3.91 -1.08 -3.21; O 138: -1.44 1.19 -2.30; Ga 28: 2.47 -0.52 -4.17; O 76: 2.85 -1.42 1.13; O 74: 2.05 1.08 1.88; O 126: -3.00 0.38 0.05; O 156: 0.42 -1.73 2.47; O 155: 0.40 -4.09 -3.26; O 154: -0.11 -3.85 -0.01; O 125: -1.66 -2.48 -1.97; O 103: 4.72 -3.08 -1.56; Ga 12: 0.07 1.12 -3.38; Ga 11: 4.48 -2.79 -3.40; O 75: 1.69 -1.93 -5.12; Ga 21: -1.11 2.39 2.39; Ga 35: -1.91 -3.48 -0.45; O 113: 3.63 -4.28 0.48; Zn 46: -3.42 -0.99 1.46; O 86: 2.13 -5.62 -1.56; Ga 18: -0.94 -0.79 3.70", "about_this_form": ["The film doesn't go back once this defect is undone, so its changes include a lasting rearrangement."], "atoms": [{"line": "O 1s of atom 90", "is": "a hydroxyl's O", "neighbours_(and_how_many_O_each_metal_has)": "Ga at 1.92 Å (4 O), Ga at 1.95 Å (4 O); H at 0.974 Å", "from_the_defect_Å": 0.97, "in_the_perfect_film": "Ga at 1.84 Å (4 O), Ga at 1.88 Å (4 O), Zn at 1.97 Å (4 O)", "moved_from_there_Å": 0.28, "initial-state_shift_in_r²SCAN_eV": 1.07, "of_which_the_change_from_the_perfect_film_eV": 1.11, "shift_with_the_hole_eV": {"r²SCAN": 1.88, "LAK": 2.01, "HSE06": 1.94}}, {"line": "Ga 2p of atom 8", "is": "the nearest metal to an H on metal", "neighbours": "O at 1.84, 1.85 and 1.93 Å; H at 1.71 Å; nearest metal Ga at 2.86 Å", "from_the_defect_Å": 1.71, "in_the_perfect_film": "O at 1.83, 1.86, 1.89, 1.99 and 2.22 Å; nearest metal Ga at 2.87 Å", "moved_from_there_Å": 0.19, "initial-state_shift_in_r²SCAN_eV": 0.88, "of_which_the_change_from_the_perfect_film_eV": 0.67, "shift_with_the_hole_eV": {"r²SCAN": 0.63, "LAK": 0.68, "HSE06": 0.7}}], "other_atoms_within_4_Å": {"columns": "the atom (and its neighbours), its distance from the defect in Å, its initial-state shift in r²SCAN, and the change in that from the perfect film, in eV", "rows": ["Ga 9 (3 O and 1 H, was 4 O) 1.80 0.92 0.71", "O 102 (Ga2Zn) 2.02 0.31 0.39", "Ga 24 (4 O) 2.52 0.75 0.23", "Zn 60 (5 O, was 4 O) 2.54 0.37 0.41", "Ga 5 (4 O) 2.56 0.39 0.52", "O 122 (Ga3) 2.77 0.22 0.17", "O 97 (Ga2Zn) 2.83 0.38 0.14", "O 123 (Ga2Zn) 2.86 0.17 0.05", "O 138 (Ga2Zn) 2.93 0.38 0.19", "Ga 28 (4 O) 2.98 0.09 0.31", "O 76 (GaZn2, was Ga2Zn2) 2.98 0.44 -0.11", "O 74 (Ga2Zn) 2.98 0.39 0.20", "O 126 (GaZn3) 3.03 0.73 0.18", "O 156 (Ga2Zn2) 3.05 0.25 0.20", "O 155 (Ga2Zn2, was Ga2Zn) 3.15 1.06 0.88", "O 154 (Ga2Zn) 3.16 0.22 0.14", "O 125 (Ga2Zn) 3.32 -0.23 -0.49", "O 103 (Ga2Zn2) 3.33 0.55 -0.08", "Ga 12 (4 O) 3.47 0.05 0.20", "Ga 11 (4 O) 3.51 0.31 -0.12", "O 75 (Ga2Zn2, was Ga2Zn) 3.54 0.34 0.53", "Ga 21 (4 O) 3.56 0.20 0.08", "Ga 35 (4 O) 3.79 -0.12 -0.22", "O 113 (Ga2Zn) 3.80 -0.02 0.02", "Zn 46 (4 O) 3.85 0.48 -0.01", "O 86 (GaZn2) 3.89 -0.59 0.15", "Ga 18 (5 O, was 4 O) 3.89 0.10 0.06"]}, "initial-state_shifts_in_r²SCAN_of_the_cell's_88_O_other_than_a_hydroxyl's": {"mean_change_from_the_perfect_film_of_the_16_within_4_Å_eV": 0.16, "greatest_eV": {"here": 1.06, "at_the_same_sites_in_the_perfect_film": 0.78}, "number_over_+0.8_eV": {"here": 1, "at_the_same_sites_in_the_perfect_film": 0}}, "rough_addition_to_the_shifts_beside_the_defect_if_it_were_alone,_with_no_background_or_free_carriers,_as_a_point_charge_in_the_film's_calculated_static_permittivity_eV": 0.49, "mean_seconds_for_one_hole_on_16_vCPUs,_with_the_last_two_starting_from_r²SCAN's_orbitals": {"the start in PBEsol": 238, "r²SCAN": 276, "LAK": 306, "HSE06": 3366}, "run_times": ["r²SCAN ground state, with core levels and field gradients, in VASP, 2 runs (162 to 163 atoms): 451 to 645 s each on 16 vCPUs (AMD EPYC).", "single points with a core hole in r²SCAN, then LAK, then HSE06, in VASP, 2 runs (163 atoms): 3,759 to 4,616 s each on 16 vCPUs (AMD EPYC).", "LAK ground state, with core levels and field gradients, in VASP (163 atoms): 594 s on 16 vCPUs (Intel Xeon).", "HSE06 ground state, with core levels and field gradients, in VASP (163 atoms): 3,598 s on 16 vCPUs (AMD EPYC)."]}